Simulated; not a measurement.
{"material": "amorphous SiO₂/largely crystalline HfO₂ with an oxide layer of Tb", "family": "dipole layers between amorphous silica and largely crystalline hafnia", "design": {"dopant": "Tb", "codopant": null, "share": 50}, "added_cations_1e14_per_cm2": {"Tb": 7.26}, "method": "Learned potentials made this structure. NEP89 quenched the two films, and PET-MAD relaxed them, and then, with every mass set to 25 u, melted the middle of the stack at 5000 K, held it at 3200 K for 4.5 ps, cooled it to 1400 K in 9 ps and then to 100 K, and relaxed it. r²SCAN in our DFT code at 500 eV (PAW, Γ point, dipole correction) then relaxed it for up to 12 steps, towards 0.12 eV/Å. Atoms tagged 0 stayed where the potentials put them, and those tagged 2 moved as one body. The undoped stacks' and crystalline oxides' values were calculated beforehand in our DFT code, with the same PAW files. A threshold shift is the vacuum step of a blank, which is the same stack with a layer of HfO₂, less this stack's. The learned potential is poor for open 4f shells, so it melted Y in place of Tb, and only the DFT relaxation tells the two apart. There Tb is trivalent, with its 4f electrons held in the core, so their levels are left out of the gap.", "check_against_measurements": "This method missed its check: for six elements, differences between mean shifts were 0.32 V off, where 0.25 was allowed and predicting no change gives 0.44. That supports a large change's direction, and not its size. The other quantities are unchecked. No measured shift was compared for Tb.", "limits": "There is no silicon channel, gate metal or fixed charge, and the layer was put at the interface by hand. The potentials have no explicit long-range electrostatics. PET-MAD's energies favour large dipoles more than r²SCAN's do, so it probably exaggerates differences between layers. The slab's free faces can set its gap. The melt's height is fixed by an assumed volume for each oxide, which the added thickness mostly repeats.", "note": "This is one small glass. Its step scatters from glass to glass by 0.6 to 1.2 V, depending on the layer, so only the mean of many is a prediction. A state's shares are as our DFT code divides it among the atoms, and another division would give other shares.", "caution": "Some of these results are doubtful; see the notes after them.", "zero_of_the_shifts": "The blank only adds HfO₂ to HfO₂, which should shift nothing, yet its vacuum step lies 0.26 ± 0.05 V from that of the stack with no layer, for an unknown cause. So the zero of these shifts is unsure by about that much, and those from the blank were mostly more negative than the measured ones.", "threshold_shift_of_all_cells_V": {"mean": -0.387, "standard_error": 0.08, "cells": 128, "mean_from_the_stack_with_no_layer": -0.123}, "r2SCAN": {"vacuum_step_hafnia_less_silica_eV": -0.513, "slab_gap_eV": 4.301, "highest_filled_state_shares": {"O": 0.95, "Si": 0.01, "Hf": 0.03, "Tb": 0.02}, "lowest_empty_state_shares": {"O": 0.66, "Si": 0.18, "Hf": 0.02, "Tb": 0.14}, "threshold_shift_V": -0.987, "largest_force_left_eV_per_angstrom": 0.118, "dopants": {"Tb": {"effective_coordination_number": 4.84, "oxygen_bond_angstrom": 2.266, "share_of_its_oxygens_on_Si": 0.5, "share_of_its_oxygens_on_Hf": 0.53}}, "Si_O_Si_bridges": 41, "oxygens_on_one_Si": 14, "O_O_bonds": 0}, "structure_from_the_learned_potentials": {"cell_angstrom": [10.5, 10.5, 29.0], "elements": "O Si O O O O Si O O O Si O O O Si O O Si O Si O Si O O O Si O Si Si O Si Si O O O O Si O O O O O Si O O O O O Si Si Si Si O O O O O O O O Si O O Si Si Si O O Si O Si O O Hf O Hf Hf Hf Hf O Hf O Hf Hf O O Hf O Hf O Hf O Hf O O Hf O O O Hf O Hf O O O O O O O O O O Hf O O O O O O O O O O O Hf Hf Hf O Hf O O Hf O O O O Hf O Hf O Hf O O O O O O O O Tb Tb O Tb O O O Tb O Tb Tb Tb O Tb O", "tags": "01010000100110100100010101110100001000111101111011010101101111101001001111221122122112121211222211111221222112212122211112221221111212111222212111111111111111111111", "positions_angstrom": [[2.121, 7.28, 5.17], [7.138, 9.379, 9.396], [10.264, 1.556, 7.905], [3.86, 10.398, 16.352], [2.691, 8.242, 7.66], [8.355, 8.876, 6.725], [4.831, 10.38, 6.054], [0.05, 10.174, 5.944], [9.979, 2.982, 13.954], [6.27, 8.581, 8.293], [0.687, 0.964, 6.681], [1.532, 7.61, 9.882], [1.405, 2.35, 9.855], [10.127, 7.461, 5.541], [8.762, 4.482, 10.396], [0.096, 8.623, 7.957], [5.405, 4.219, 6.32], [5.882, 5.076, 9.98], [1.073, 3.748, 7.51], [0.381, 2.865, 8.664], [3.674, 9.359, 5.475], [9.09, 4.235, 13.392], [3.021, 3.514, 5.647], [8.575, 8.87, 10.162], [0.8, 4.905, 5.186], [4.845, 2.958, 11.927], [7.76, 4.155, 14.518], [2.337, 0.043, 15.706], [0.868, 6.426, 5.754], [4.886, 4.031, 10.714], [1.425, 3.586, 5.935], [3.498, 0.993, 8.276], [4.831, 1.484, 5.58], [4.603, 10.494, 7.646], [7.982, 0.187, 8.789], [6.742, 6.724, 6.563], [9.913, 8.779, 6.495], [4.023, 2.496, 7.878], [3.087, 0.45, 9.762], [1.759, 0.188, 11.877], [9.516, 9.191, 13.242], [1.589, 7.487, 12.807], [6.857, 8.356, 6.807], [6.044, 6.363, 10.964], [9.339, 5.948, 10.46], [9.685, 3.557, 9.442], [5.488, 3.547, 13.326], [1.055, 6.288, 7.373], [5.962, 7.095, 12.419], [6.158, 4.604, 14.372], [1.317, 7.613, 8.262], [7.927, 9.117, 13.589], [0.813, 2.128, 5.532], [0.2, 0.061, 9.968], [2.126, 0.716, 7.424], [7.004, 10.423, 13.172], [3.377, 2.628, 12.423], [6.137, 9.443, 5.811], [8.571, 3.826, 11.896], [7.297, 4.378, 9.705], [6.867, 0.518, 11.667], [5.863, 1.743, 11.554], [4.626, 7.977, 12.478], [5.452, 5.758, 6.933], [9.116, 10.462, 9.977], [3.242, 7.932, 6.142], [4.287, 6.706, 6.326], [6.22, 9.899, 10.628], [4.372, 2.923, 6.335], [5.309, 5.519, 8.54], [1.604, 0.836, 10.412], [8.457, 0.807, 11.24], [6.24, 7.192, 17.658], [7.782, 5.966, 18.433], [2.493, 3.484, 21.809], [4.243, 4.898, 22.295], [2.206, 7.108, 14.773], [9.554, 3.372, 19.607], [4.242, 10.145, 22.308], [5.997, 6.01, 22.014], [6.011, 8.443, 19.707], [9.492, 3.48, 21.813], [0.742, 4.895, 22.295], [2.624, 8.104, 19.774], [6.057, 6.062, 13.68], [2.492, 0.758, 22.012], [9.423, 8.554, 19.679], [4.242, 8.771, 23.78], [0.8, 0.664, 18.685], [7.739, 3.522, 23.767], [4.139, 0.346, 18.426], [2.202, 4.476, 17.806], [9.494, 2.229, 23.397], [2.492, 8.732, 21.825], [4.239, 3.526, 23.765], [0.744, 10.144, 22.308], [7.686, 9.877, 20.164], [6.243, 4.622, 18.124], [1.106, 0.007, 16.776], [0.717, 6.088, 18.06], [5.525, 1.73, 18.896], [7.745, 4.896, 22.298], [0.742, 6.33, 23.825], [7.72, 7.324, 19.931], [4.243, 1.087, 23.825], [5.99, 3.486, 21.811], [5.99, 8.733, 21.825], [0.723, 2.251, 19.987], [7.838, 4.721, 20.147], [0.743, 1.086, 23.826], [0.746, 3.524, 23.765], [2.458, 9.676, 18.651], [2.493, 7.477, 23.404], [2.69, 1.749, 18.546], [7.748, 6.33, 23.828], [9.492, 0.753, 22.017], [5.995, 0.758, 22.014], [0.648, 7.4, 19.699], [9.32, 9.916, 18.125], [9.422, 4.682, 17.966], [0.441, 9.968, 20.223], [9.494, 6.008, 22.01], [9.491, 8.729, 21.823], [4.243, 6.331, 23.824], [6.103, 3.44, 19.707], [7.741, 10.143, 22.31], [5.993, 2.234, 23.395], [9.331, 7.294, 17.902], [2.345, 3.516, 19.556], [7.839, 2.234, 19.806], [1.86, 9.373, 14.681], [2.494, 2.234, 23.394], [4.459, 7.218, 19.779], [2.492, 6.01, 22.009], [2.547, 6.899, 18.174], [5.977, 9.762, 18.063], [7.624, 0.748, 18.469], [7.743, 1.084, 23.83], [9.494, 7.476, 23.404], [0.743, 8.771, 23.78], [5.995, 7.479, 23.406], [4.419, 9.854, 20.198], [7.738, 8.77, 23.781], [4.209, 4.276, 20.032], [7.387, 7.912, 12.594], [2.404, 5.193, 14.556], [9.577, 0.532, 15.21], [5.149, 4.462, 15.616], [0.724, 4.777, 20.017], [4.324, 5.759, 17.494], [2.782, 8.564, 11.48], [3.972, 7.344, 15.787], [10.001, 7.269, 11.944], [9.668, 1.935, 18.036], [7.262, 1.423, 16.695], [0.75, 7.102, 16.151], [5.633, 8.691, 16.132], [2.152, 1.47, 14.907], [0.334, 0.838, 13.585], [9.897, 9.012, 16.137], [8.932, 2.422, 15.983], [9.671, 5.713, 13.397], [3.329, 3.358, 14.502], [7.666, 8.76, 15.151]]}, "structure_after_r2SCAN": {"cell_angstrom": [10.5, 10.5, 29.0], "elements": "O Si O O O O Si O O O Si O O O Si O O Si O Si O Si O O O Si O Si Si O Si Si O O O O Si O O O O O Si O O O O O Si Si Si Si O O O O O O O O Si O O Si Si Si O O Si O Si O O Hf O Hf Hf Hf Hf O Hf O Hf Hf O O Hf O Hf O Hf O Hf O O Hf O O O Hf O Hf O O O O O O O O O O Hf O O O O O O O O O O O Hf Hf Hf O Hf O O Hf O O O O Hf O Hf O Hf O O O O O O O O Tb Tb O Tb O O O Tb O Tb Tb Tb O Tb O", "tags": "01010000100110100100010101110100001000111101111011010101101111101001001111221122122112121211222211111221222112212122211112221221111212111222212111111111111111111111", "positions_angstrom": [[2.121, 7.28, 5.17], [7.145, 9.417, 9.366], [10.264, 1.556, 7.905], [3.741, 10.553, 16.237], [2.691, 8.242, 7.66], [8.355, 8.876, 6.725], [4.831, 10.38, 6.054], [0.05, 10.174, 5.944], [9.915, 3.099, 13.866], [6.27, 8.581, 8.293], [0.687, 0.964, 6.681], [1.507, 7.612, 9.874], [1.422, 2.37, 9.843], [10.127, 7.461, 5.541], [8.748, 4.518, 10.332], [0.096, 8.623, 7.957], [5.405, 4.219, 6.32], [5.901, 5.08, 9.959], [1.073, 3.748, 7.51], [0.381, 2.865, 8.664], [3.674, 9.359, 5.475], [9.016, 4.346, 13.326], [3.021, 3.514, 5.647], [8.577, 8.906, 10.127], [0.8, 4.905, 5.186], [4.82, 3.001, 11.873], [7.69, 4.254, 14.449], [2.222, 0.154, 15.588], [0.868, 6.426, 5.754], [4.866, 4.066, 10.663], [1.425, 3.586, 5.935], [3.498, 0.993, 8.276], [4.831, 1.484, 5.58], [4.603, 10.494, 7.646], [7.991, 0.215, 8.75], [6.742, 6.724, 6.563], [9.913, 8.779, 6.495], [4.023, 2.496, 7.878], [3.087, 0.452, 9.757], [1.755, 0.222, 11.87], [9.487, 9.275, 13.156], [1.572, 7.541, 12.733], [6.857, 8.356, 6.807], [6.097, 6.362, 10.933], [9.351, 5.972, 10.344], [9.684, 3.53, 9.454], [5.434, 3.635, 13.257], [1.055, 6.288, 7.373], [5.973, 7.145, 12.352], [6.086, 4.689, 14.315], [1.317, 7.613, 8.262], [7.908, 9.175, 13.51], [0.813, 2.128, 5.532], [0.205, 0.095, 9.962], [2.126, 0.716, 7.424], [6.969, 10.476, 13.113], [3.352, 2.645, 12.341], [6.137, 9.443, 5.811], [8.489, 3.924, 11.84], [7.299, 4.381, 9.618], [6.858, 0.58, 11.615], [5.866, 1.812, 11.504], [4.651, 8.046, 12.372], [5.452, 5.758, 6.933], [9.116, 10.5, 9.945], [3.242, 7.932, 6.142], [4.287, 6.706, 6.326], [6.216, 9.968, 10.571], [4.372, 2.923, 6.335], [5.309, 5.519, 8.54], [1.615, 0.865, 10.415], [8.457, 0.859, 11.2], [6.148, 7.36, 17.517], [7.668, 6.118, 18.319], [2.344, 3.637, 21.682], [4.095, 5.051, 22.167], [2.118, 7.195, 14.707], [9.41, 3.522, 19.5], [4.094, 10.299, 22.181], [5.849, 6.163, 21.887], [5.886, 8.606, 19.587], [9.343, 3.634, 21.686], [0.594, 5.049, 22.167], [2.497, 8.286, 19.639], [6.024, 6.151, 13.636], [2.344, 0.911, 21.885], [9.301, 8.702, 19.566], [4.093, 8.925, 23.653], [0.675, 0.82, 18.566], [7.59, 3.676, 23.64], [4.016, 0.524, 18.299], [2.002, 4.641, 17.714], [9.345, 2.383, 23.269], [2.344, 8.885, 21.697], [4.091, 3.679, 23.638], [0.596, 10.297, 22.181], [7.546, 10.035, 20.035], [6.131, 4.786, 18.012], [0.987, 0.16, 16.649], [0.592, 6.246, 17.954], [5.402, 1.888, 18.779], [7.596, 5.049, 22.171], [0.594, 6.483, 23.698], [7.589, 7.481, 19.812], [4.095, 1.24, 23.698], [5.842, 3.639, 21.683], [5.842, 8.887, 21.698], [0.588, 2.394, 19.864], [7.699, 4.88, 20.029], [0.595, 1.239, 23.699], [0.597, 3.678, 23.638], [2.318, 9.875, 18.546], [2.345, 7.63, 23.277], [2.572, 1.938, 18.403], [7.6, 6.483, 23.701], [9.344, 0.906, 21.89], [5.847, 0.912, 21.887], [0.533, 7.562, 19.596], [9.201, 10.055, 18.009], [9.285, 4.821, 17.858], [0.302, 10.125, 20.099], [9.346, 6.161, 21.883], [9.343, 8.883, 21.696], [4.094, 6.484, 23.697], [5.96, 3.601, 19.585], [7.593, 10.297, 22.183], [5.845, 2.387, 23.268], [9.221, 7.446, 17.794], [2.195, 3.672, 19.446], [7.692, 2.398, 19.692], [1.783, 9.437, 14.611], [2.345, 2.388, 23.267], [4.333, 7.374, 19.593], [2.343, 6.164, 21.882], [2.401, 7.11, 18.017], [5.841, 9.916, 17.942], [7.5, 0.9, 18.366], [7.595, 1.238, 23.703], [9.346, 7.63, 23.277], [0.595, 8.925, 23.653], [5.846, 7.632, 23.278], [4.274, 10.002, 20.064], [7.59, 8.923, 23.654], [4.063, 4.441, 19.886], [7.383, 7.974, 12.51], [2.35, 5.281, 14.473], [9.439, 0.636, 15.094], [5.061, 4.555, 15.539], [0.567, 4.922, 19.932], [4.222, 5.957, 17.422], [2.787, 8.631, 11.431], [3.896, 7.472, 15.674], [9.999, 7.344, 11.83], [9.507, 2.061, 17.947], [7.123, 1.526, 16.572], [0.624, 7.168, 16.024], [5.555, 8.854, 15.996], [2.032, 1.557, 14.756], [0.198, 0.954, 13.471], [9.81, 9.104, 16.049], [8.818, 2.539, 15.889], [9.597, 5.823, 13.318], [3.267, 3.43, 14.431], [7.634, 8.815, 15.062]]}, "notes_on_the_results": {"known_limit": "Where our DFT code holds a lanthanide's 4f shell in the core, it uses pslibrary's PAW files with an added f projector. That projector was set by agreement with VASP, so a repeat in VASP isn't wholly independent. "}, "run_times": ["melt and quench of 2 cells with the learned potential PET-MAD, 64 runs (164 atoms): 2,140 to 5,360 s each on 4 vCPUs (AMD EPYC, Intel Xeon).", "r²SCAN relaxation in our DFT code, 128 runs (164 atoms): 125 to 1,209 s each on 16 vCPUs (AMD EPYC, Intel Xeon).", "HSE06 single point in our DFT code, 4 runs (164 atoms): 485 to 1,834 s each on 16 vCPUs (AMD EPYC, Intel Xeon)."]}